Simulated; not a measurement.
{"formula": "Tl2GeI2Cl2", "space_group": "I4/mmm", "property": "refractive index and optical absorption", "method": {"name": "r²SCAN+rVV10 by independent particles, moved to HSE06's gap, without excitons, local fields, phonons or spin–orbit coupling", "program": "dft", "known_error": "In our tests on 54 crystals with direct gaps over 1.2 eV, it missed the refractive index measured below the gap by 3% on average, while Abbe numbers were about a quarter too high, and absorption near the edge was often only half the measured."}, "notes": ["If p, d or f levels of Tl and I form a band edge, spin–orbit coupling mixes them, which can shrink the spread between polarisations.", "The onsets share the error of HSE06's gap. In our tests on 150 semiconductors to which it gave 1 to 4 eV, HSE06 missed the measured gap by 0.3 eV on average, and was up to about 1 eV too narrow in ionic ones.", "If this is a halide perovskite, its gap with the coupling is far too narrow: in our tests by 0.5 eV with germanium, and in static cubic cells by 1.1 to 2.1 with tin and 1.5 with lead.", "Coordinates of k are in the reciprocal axes of the conventional cell.", "The remaining notes are on the crystal's structure and ground state.", "Without spin–orbit coupling, the gap in r²SCAN+rVV10 of a halide of Tl or Pb is typically about 10% too narrow."], "caution": "Some of these results are doubtful; see the notes after them.", "structure": {"cell": {"a": 5.139, "c": 17.47}, "sites": [["Tl", "4e", 0, 0, 0.3678], ["Ge", "2a", 0, 0, 0], ["I", "4e", 0, 0, 0.1713], ["Cl", "4c", 0, 0.5, 0]], "relaxed_in": "r²SCAN+rVV10", "starting_structure": "a calculated one from the Open Quantum Materials Database"}, "values": {"refractive_index_at_long_wavelengths": 2.52, "electronic_permittivity": 6.36, "refractive_index_at_589_nm": 2.9, "refractive_index_at_589_nm_by_polarisation": {"across c": 2.92, "along c": 2.89}, "birefringence_at_long_wavelengths": 0.105, "birefringence_at_589_nm": 0.039, "abbe_number": null, "onset_of_direct_absorption_at_1_per_μm_eV": 1.94, "onset_above_band_gap_eV": 0.01, "onset_of_direct_absorption_at_10_per_μm_eV": 2.95, "direct_absorption_at_589_nm_per_μm": 8.0, "efficiency_of_an_ideal_solar_cell_0.5_μm_thick_by_direct_absorption_percent": 23.8}, "ground_state": {"method": "r²SCAN+rVV10", "program": "dft", "energy_above_hull_meV_per_atom": 17, "magnetic_order": "none"}, "notes_on_the_results": {"notes": ["Every transition is moved up by 0.42 eV, which makes the least direct gap 1.93 eV, as in HSE06. That is also its band gap.", "The transition across r²SCAN+rVV10's least direct gap, at the zone-boundary point k = (0.5, 0.5, 0), is allowed: its Kane energy 2|p|²/m is 3.76 eV, as a mean over polarisations (5.6 across c and 0.00 along c). Another strong transition lies only 0.10 eV higher, and isn't counted.", "Some polarisation reaches 1 per μm at 1.93 eV, and at 2.57 eV all of them do, a spread of 0.64 eV. By axis, it is first reached at 1.93 eV across c and 2.57 eV along c.", "Up to 9 eV, the mean ε₂, smoothed by 0.1 eV, has peaks of 9.8 at 3.9 eV, 13 at 5.1 eV and 4.3 at 8.8 eV.", "Light of 589 nm lies above the direct gap, so the index there is the real part of a complex one, which we haven't tested and which can change fast with the wavelength. The mean index doesn't rise from 656 nm to 486, where it is 2.89 and 2.81, so it has no Abbe number.", "Sunlight (AM1.5G) offers 16.3 mA/cm² above the band gap of 1.93 eV, of which a film 500 nm thick on a mirror, with no reflection at its front, absorbs 15.9. With only the radiative loss of a perfect absorber with that gap, a film's efficiency would be 23.8%.", "Spin–orbit coupling, which is left out, narrows the least direct gap by 0.06 eV, and may move the onsets by as much."]}, "run_times": {"this_property": ["HSE06 single point with band energies (7 atoms, 75 k-points, bands at 3 k-points): 16 s on 16 vCPUs (Intel Xeon).", "r²SCAN+rVV10 single point with independent-particle optics (7 atoms, 72 k-points, 85 bands, k·p interpolation between the k-points): 61 s on 4 vCPUs (Intel Xeon).", "r²SCAN+rVV10 single point with independent-particle optics (7 atoms, 72 k-points, 1 k-point for the optics, 15 empty bands): 34 s on 4 vCPUs (Intel Xeon).", "Together these used 11 vCPU-minutes."]}}